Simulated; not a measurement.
{"formula": "Ra2InTaO6", "space_group": "Fm-3m", "property": "relaxed structure and formation energy", "method": {"name": "r²SCAN", "program": "dft", "known_error": "On oxides and halides in our tests, it missed measured formation enthalpies by 0.07 eV per atom and volumes by 1% on average."}, "notes": ["A learned potential took the relaxation's first steps, and DFT finished it. No distortion of lower symmetry was looked for, except any that an order of spins or orbitals brings, so the crystal may be unstable against one.", "The values with spin–orbit coupling rest on a further run, with no atom moved. All the others leave it out.", "The hull is built from a list of measured and predicted phases of these elements, in the same method. Most of those were relaxed by a learned potential and then loosely by DFT, which in a few left the potential's cell as it was.", "In our tests the cohesive energies of 22 transition metals missed by 0.4 eV per atom on average, and a compound carries its elements' errors in proportion.", "The formation energy is relative to bcc Ra, tetragonal In, bcc Ta and O₂ molecules.", "Our list of phases has no other structure of this formula, so none was compared.", "Nearly all the compounds of Ra from which the hull is built are copies of like elements' compounds, so a missing competing phase is likelier than usual.", "Radium has no stable isotope, so this crystal is radioactive.", "In a wide-gap oxide of Ti, V, Nb, Ta, Mo or W, the gap in r²SCAN is typically 0 to 15% below the measured edge of absorption, by our tests."], "values": {"formation_energy_eV_per_atom": -2.897, "energy_above_hull_meV_per_atom": 0, "cohesive_energy_eV_per_atom": 5.93, "band_gap_eV": 4.58, "gap_is_direct": false, "least_direct_gap_eV": 4.6, "density_g_per_cm3": 9.47, "volume_Å3_per_atom": 14.79, "magnetic_order": "none", "formation_energy_with_spin_orbit_eV_per_atom": -2.893, "band_gap_with_spin_orbit_eV": 4.55, "least_direct_gap_with_spin_orbit_eV": 4.57, "dimensions_of_bonding": 3, "is_polar": false, "nearest_neighbours_Å": {"Ta–O": 2.0, "In–O": 2.2, "Ra–O": 2.97}, "neighbours": {"Ra": "12 O at 2.97 Å [RaO₁₂ cuboctahedron]", "In": "6 O at 2.20 Å [InO₆ octahedron]", "Ta": "6 O at 2.00 Å [TaO₆ octahedron]", "O": "1 Ta at 2.00 Å, 1 In at 2.20 Å (Ta–O–In 180°) and 4 Ra at 2.97 Å"}, "shortest_distances_of_other_pairs_Å": {"Ra–In": 3.64, "Ra–Ta": 3.64}, "lowest_mixture_of_other_formulas": [{"formula": "Ra4Ta2O9", "space_group": "P6_3/m", "share_of_atoms": 0.75, "formation_energy_eV_per_atom": -3.137, "structure_is_by_analogy": true}, {"formula": "In2O3", "space_group": "Ia-3", "share_of_atoms": 0.25, "formation_energy_eV_per_atom": -1.851, "structure_is_from": "the Materials Project"}], "energy_above_that_mixture_meV_per_atom": -81}, "structure": {"cell": {"a": 8.396}, "sites": [["Ra", "8c", 0.25, 0.25, 0.25], ["In", "4a", 0, 0, 0], ["Ta", "4b", 0.5, 0.5, 0.5], ["O", "24e", 0.2615, 0, 0]], "relaxed_in": "r²SCAN", "before_relaxation": {"source": "a guess, made by putting other elements into another crystal's structure, with its cell estimated from like compounds, by learned potentials and a fit to DFT's volumes", "space_group": "Fm-3m", "cell": {"a": 8.454}, "sites": [["Ra", "8c", 0.25, 0.25, 0.25], ["In", "4a", 0, 0, 0], ["Ta", "4b", 0.5, 0.5, 0.5], ["O", "24e", 0.263, 0, 0]]}}, "notes_on_the_results": {"notes": ["Through its 12 O, Ra shares faces with 6 Ra, 4 In and 4 Ta, and corners with 12 Ra. Through its 6 O, In shares faces with 8 Ra, and corners with 6 Ta. Through its 6 O, Ta shares faces with 8 Ra, and corners with 6 In.", "The relaxed crystal is itself among the listed phases, one built by analogy with a form of Ba₂InTaO₆.", "No moments survive from a start with parallel spins.", "The band gap is indirect, from Γ to X. The least direct gap lies at X."]}, "run_times": {"relaxation_and_ground_state": ["The learned potential PET-MAD, first guess at the structure, which DFT may not use (10 atoms): 17 s on 4 vCPUs (Intel Xeon).", "r²SCAN single point, 3 runs (10 atoms): from 3 s (4×4×4 k-mesh) to 15 s (4×4×4 k-mesh, spin-polarised) on 4 vCPUs, summing to 22 s.", "r²SCAN relaxation (10 atoms, 4×4×4 k-mesh, 5 steps): 23 s on 4 vCPUs (Intel Xeon).", "r²SCAN single point with band energies, 2 runs (10 atoms, 4×4×4 k-mesh): 5 s (bands at 33 k-points) and 6 s (bands at 5 k-points) on 4 vCPUs.", "r²SCAN+SOC single point with band energies (10 atoms, 4×4×4 k-mesh, bands at 8 k-points): 19 s on 4 vCPUs (AMD EPYC).", "Together these used 6.1 vCPU-minutes."]}}